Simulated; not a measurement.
{"formula": "MgF2", "space_group": "P4_2/mnm", "property": "point defect", "of": {"defect": "interstitial Cu"}, "method": {"name": "HSE06 supercell at one k-point, with the atoms relaxed from where r²SCAN left them after a search in PBEsol, and corrected for its size, with r²SCAN's changes of energy in a larger supercell of 192 atoms", "program": "VASP 6.6.1, with our DFT code for the band gap and the permittivities, and pydefect 0.10.1 for the correction", "known_error": "This sort of defect wasn't checked systematically, but donors' levels deeper than 0.1 eV were 0.3 eV from measured ones on average, and anion vacancies' 0.5 eV; those tests had no larger supercell and no relaxation in the hybrid."}, "notes": ["Charges from +3 to −1 were calculated, in a supercell of 78 atoms whose images lie 9.7 Å apart. There, at one mean-value k-point, away from Γ, VASP relaxed 14 defect structures with PBEsol, and then, with r²SCAN, the best at each charge that the defect held. A relaxation stops, often at its first step in the second functional, once it is predicted to gain under 4 meV more in the first or 8 meV in the second, and that gain is counted. One that runs out of steps may have up to 50 meV left. The size correction (after Kumagai and Oba) uses a static permittivity of 4.6 to 5.4 by axis.", "Where Cu has a partly filled d or f shell, its levels are less sure, since its starting structures and spins are r²SCAN's, and a hybrid too can misplace such a shell.", "Each charge's spin was chosen in PBEsol, at a k-point that splits degenerate levels, so a higher one may be the true one. Only the nearest neighbours are listed, so longer bonds may be left out.", "The remaining notes are on the crystal's structure and ground state.", "The gap of a halide in r²SCAN is typically 25 to 35% too narrow, by our tests."], "caution": "Some of these results are doubtful; see the notes after them.", "structure": {"cell": {"a": 4.622, "c": 3.046}, "sites": [["Mg", "2a", 0, 0, 0], ["F", "4f", 0.3029, 0.3029, 0]], "relaxed_in": "r²SCAN", "starting_structure": "a measured one from the Crystallography Open Database"}, "values": {"host_band_gap_eV": 9.47, "stable_charges": [2, 1, 0, -1], "transition_levels": [{"charges": "+2/+1", "above_valence_band_eV": 3.48, "below_conduction_band_eV": 5.99}, {"charges": "+1/0", "above_valence_band_eV": 7.84, "below_conduction_band_eV": 1.64}, {"charges": "0/-1", "above_valence_band_eV": 7.89, "below_conduction_band_eV": 1.59}], "capture_of_a_carrier": {"charge_before": 2, "captures": "electron", "zero_phonon_line_eV": 5.99, "relaxation_energy_eV": 2.17, "mean_phonon_energy_meV": 62, "huang_rhys_factor": 34.8, "classical_barrier_to_nonradiative_capture_eV": 1.69, "emission_peak_if_radiative_eV": 3.82, "emission_width_at_300_K_eV": 0.95}}, "ground_state": {"method": "r²SCAN", "program": "our DFT code", "energy_above_hull_meV_per_atom": 0, "magnetic_order": "none"}, "notes_on_the_results": {"notes": ["VASP then relaxed the perfect cell and five of the defect's structures in HSE06, on the same lattice. The perfect cell's atoms hardly moved. The valence-band top is the perfect cell's highest level, moved by r²SCAN's step from its k-point to the true top, and the gap of 9.5 eV is HSE06's by our DFT code.", "With r²SCAN, VASP also relaxed the states that are stable or nearly so in a larger supercell, of 192 atoms whose images lie 13.1 Å apart, and corrected them likewise. That changed their energies by −0.26 eV at +3, −0.09 eV at +2, −0.03 eV at +1, −0.03 eV at 0 and −0.06 eV at −1. HSE06 wasn't run in that cell, and its energies at those charges are given the same changes.", "As the Fermi level rises through the gap, the defect's charge goes from +2 to +1, then 0, then −1. (+2/+1) lies 3.48 eV above the valence-band top and 5.99 eV below the conduction-band bottom. (+1/0) lies 7.84 eV above the valence-band top and 1.64 eV below the conduction-band bottom. (0/−1) lies 7.89 eV above the valence-band top and 1.59 eV below the conduction-band bottom.", "Counting from the valence-band top, the study from r²SCAN's energies, in the same gap, has (+3/+2) at 0.13 eV; (+2/+1) at 3.37 eV; (+1/0) at 7.70 eV; (0/−1) at 7.74 eV.", "At a charge of +1, it has 6 F at 1.92 to 2.28 Å. At a charge of 0, with one unpaired electron and 48% of the atoms' spin on one Cu, it has 4 F at 2.20 Å and 4 Mg at 2.58 Å. At a charge of +2, with one unpaired electron and 82% of the atoms' spin on one Cu, it has 6 F at 1.83 to 2.09 Å. At a charge of −1, it has 6 F at 2.39 to 2.91 Å and 4 Mg at 2.49 to 2.52 Å.", "The defect's own relaxation in HSE06 gained 0.01 eV at +3, 0.01 eV at +2, 0.01 eV at +1, 0.00 eV at 0 and 0.01 eV at −1.", "At a charge of +2 the defect can capture an electron from the conduction-band bottom, which frees 5.99 eV. The atoms then move, by 2.2 amu^½ Å in mass-weighted distance, and give 2.17 eV to phonons, so the emission peaks at 3.82 eV. Of that relaxation, 0.69 eV is the correction for the cell's size, mostly for the ions' polarisation beyond it. The motion and its forces are only those within the cell. By the forces that set off that motion, the phonons' mean energy is 62 meV, and so the Huang–Rhys factor is 35. That makes the band 0.87 eV wide at half its height in the cold, and 0.95 eV at 300 K. The two states' parabolas cross 1.7 eV up, which is the classical barrier to capture without light. Any error in HSE06's gap passes into these energies. Stiff modes rule the phonons' mean energy, so the Huang–Rhys factor is a lower bound. In our one test, HSE06 put the emission of C in GaN 0.6 eV too low.", "The charge 0 is stable by only 0.02 eV, which is within this method's error, so it may not be stable at all. HSE06 often makes so wide a gap too narrow, by a few tenths of an eV or, in the widest, by over 2 eV, so levels may lie further from one edge or both than is given, and one just inside the true gap may be missed."]}, "run_times": {"this_property": ["Our DFT code, r²SCAN single point (6 atoms, 128 k-points): 5 s on 4 vCPUs (Intel Xeon).", "Our DFT code, HSE06 single point with band energies (6 atoms, 108 k-points, bands at 3 k-points): 8 s on 16 vCPUs (Intel Xeon).", "Our DFT code, r²SCAN single point with band energies (6 atoms, 490 k-points, bands at 4 k-points): 4 s on 4 vCPUs (AMD EPYC 9R45).", "Our DFT code, r²SCAN DFPT Γ-point phonons, permittivity and Born charges with their ground state (6 atoms, 128 k-points, 128-point k-mesh for the density and further k-points of its own for the field's response): 30 s on 4 vCPUs (Intel Xeon).", "pydefect, finite-size charge corrections, 26 runs: 2 to 4 s each on 4 vCPUs (AMD EPYC), summing to 72 s.", "Its runs, timed or not, include those on the perfect crystal, and the semilocal search for the defect's structures."]}}